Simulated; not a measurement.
{"conductor": "NiAl (CsCl type)", "boundary": "Σ25 (430)[001] symmetric tilt boundary", "disorientation_deg": 16.3, "series": ["The resistance of grain boundaries in NiAl (CsCl type): symmetric tilt about [001]", "The resistance of the Σ25 (430)[001] symmetric tilt boundary in cubic conductors"], "method": "Landauer transmission at zero bias between two semi-infinite perfect crystals, from plane-wave PAW DFT in our DFT code, in r²SCAN, PBEsol and LAK (the meta-GGA of Lebeda, Aschebrock and Kümmel), all on one structure. The junction's potential comes from a slab of 189 atoms, with about 15 Å or more of each crystal, k-points that span 38 Å or more, a Gaussian smearing of 0.1 eV and no search for lower electronic states. The program then solved that slab again with Fermi–Dirac occupations at 300 K, on k-points that it chose for an error of 1% in the resistance (60 inequivalent ones in r²SCAN, where the table of runs counts the first run's). Each crystal's potential comes from a bulk run of its own. The plane waves fade out smoothly around 480 eV in r²SCAN, 360 eV in PBEsol and 570 eV in LAK. The conductance per area, G, is averaged over the electrons' energies at 300 K, with the atoms at rest, and is summed over 378 inequivalent k-points in r²SCAN, which the program refined. With G₁ and G₂ the perfect crystals' ballistic conductances, the specific resistance is 1/G − (1/G₁ + 1/G₂)/2, a formula that takes the arriving electrons' directions to be randomised. 1 fΩ m² is 10⁻¹⁵ Ω m².", "structure_found_by": "The clean boundary is flat, ordered and at 0 K. 2,977 trials on interatomic potentials, ranked by the learned potential PET-MAD, proposed its forms, at the crystal's own composition. r²SCAN relaxed the best in a periodic bicrystal, whose boundaries are about 12 Å apart, and this is the lowest that ended soundly, or the simplest that ties with it. It was then set between two perfect crystals at r²SCAN's lattice, which were held at the offset of that bicrystal's grains, and r²SCAN relaxed the 25 Å between them again, in a slab with about 7 Å or more of each.", "tests": "On 15 ordered grain boundaries in 11 conductors, 25 Å of each crystal in the slab changed the resistance by at most 0.5%. Relaxing a region about 10 Å thicker around each of those boundaries changed its resistance by at most 2%. As a second code, SIESTA with TBtrans repeated 200 of our smaller ordered boundaries in PBEsol, on the same structures and by the same formula. Of those, 95 had a guest, and 183 were drawn at random. It gave no result on 2 more. Our DFT code's whole resistance differed from SIESTA's by a median 1.3%, and by at most 20%.", "lab_check": "We found no usable measurement of the resistance of a boundary or fault in such a compound. On elemental metals' clean boundaries this method missed its lab check, as in earlier studies, since real polycrystals resisted up to several times as much.", "doubts": ["Some of these results are doubtful; see the notes after them."], "results": {"r²SCAN": {"specific_resistance_fOhm_m2": 0.468, "conductance_per_fOhm_m2": 0.6938, "perfect_crystal's_ballistic_conductance_per_fOhm_m2": 1.03, "percent_of_channels_reflected": 32.5, "program's_estimate_of_the_k_sum's_error_in_the_conductance_percent": 0.6}, "PBEsol": {"specific_resistance_fOhm_m2": 0.441, "conductance_per_fOhm_m2": 0.709, "perfect_crystal's_ballistic_conductance_per_fOhm_m2": 1.03, "percent_of_channels_reflected": 31.3, "program's_estimate_of_the_k_sum's_error_in_the_conductance_percent": 0.7}, "LAK": {"specific_resistance_fOhm_m2": 0.509, "conductance_per_fOhm_m2": 0.6741, "perfect_crystal's_ballistic_conductance_per_fOhm_m2": 1.03, "percent_of_channels_reflected": 34.3, "program's_estimate_of_the_k_sum's_error_in_the_conductance_percent": 0.7}}, "range_across_methods_as_percent_of_their_mean": 14.3, "resistivity_that_one_such_boundary_across_a_line_every_10_nm_would_add_uOhm_cm": {"r²SCAN": 4.68, "PBEsol": 4.41, "LAK": 5.09}, "copper_calculated_likewise": {"boundary": "Σ5 (210)[001] symmetric tilt boundary", "specific_resistance_fOhm_m2": {"r²SCAN": 0.142, "PBEsol": 0.14, "LAK": 0.146}, "this_boundary's_over_that": {"r²SCAN": 3.3, "PBEsol": 3.1, "LAK": 3.5}}, "the_boundary": {"about": "In r²SCAN, for the clean boundary in the periodic bicrystal. A bond joins unlike atoms within 3.1 Å. An atom is disturbed if its neighbours lie, as a root mean square, over a tenth of the shortest bond from their places in either grain. The grains are distorted even in their middles, so the bicrystal's two boundaries interact. ", "lattice_constants_A": [2.864, 2.864, 2.864], "energy_J_m2": 1.059, "excess_volume_A3_per_A2": 0.27, "repeat's_area_A2": 41.0, "the_boundary's_plane_is": "a mirror", "disturbed_atoms_per_nm2": 36.6, "net_bonds_missing_per_nm2": 9.8, "shortest_distances_A": {"bicrystal": {"Al–Al": 2.64, "Al–Ni": 2.36, "Ni–Ni": 2.29}, "bulk": {"Al–Al": 2.86, "Al–Ni": 2.48, "Ni–Ni": 2.86}}}, "its_electrons": {"method": "r²SCAN", "percent_reflected_at_0.15_eV_below_the_Fermi_level_at_it_and_0.15_eV_above": [34, 33, 31]}, "structure": {"repeat_in_the_plane_A": [[2.8638, 0.0, 0.0], [0.0, 14.3188, 0.0]], "lower_crystal": {"fills_the_heights_below_A": -0.008, "vectors_A": [[2.8638, 0.0, 0.0], [0.0, 14.3188, 0.0], [0.0, 4.0093, 0.5728]], "atoms_A": [["Ni", 0.0, 7.159, 6.149], ["Al", 1.432, 6.873, 8.154]]}, "atoms_between_A": [["Al", 1.432, 8.008, 0.136], ["Ni", 0.0, 10.02, 0.394], ["Al", 1.432, 12.031, 0.682], ["Ni", 0.0, 14.043, 0.969], ["Al", 1.432, 1.732, 1.281], ["Ni", 0.0, 3.719, 1.605], ["Al", 1.432, 5.71, 1.897], ["Ni", 0.0, 7.716, 2.138], ["Al", 1.432, 9.73, 2.382], ["Ni", 0.0, 11.75, 2.657], ["Al", 1.432, 13.762, 2.954], ["Ni", 0.0, 1.443, 3.277], ["Al", 1.432, 3.439, 3.649], ["Ni", 0.0, 5.422, 3.965], ["Al", 1.432, 7.424, 4.154], ["Ni", 0.0, 9.446, 4.356], ["Al", 1.432, 11.465, 4.622], ["Ni", 0.0, 13.477, 4.93], ["Al", 1.432, 1.168, 5.28], ["Ni", 0.0, 3.142, 5.722], ["Al", 1.432, 5.127, 6.006], ["Ni", 0.0, 7.155, 6.179], ["Al", 1.432, 9.166, 6.339], ["Ni", 0.0, 11.199, 6.577], ["Al", 1.432, 13.208, 6.916], ["Ni", 0.0, 0.879, 7.258], ["Al", 1.432, 2.86, 7.789], ["Ni", 0.0, 4.815, 8.116], ["Al", 1.432, 6.827, 8.201], ["Ni", 0.0, 8.874, 8.306], ["Al", 1.432, 10.913, 8.512], ["Ni", 0.0, 12.935, 8.895], ["Al", 1.432, 0.612, 9.264], ["Ni", 0.0, 2.551, 9.985], ["Al", 1.432, 4.514, 10.191], ["Ni", 0.0, 6.537, 10.247], ["Al", 1.432, 8.565, 10.297], ["Ni", 0.0, 10.594, 10.388], ["Al", 1.432, 12.628, 10.873], ["Ni", 0.0, 0.258, 11.134], ["Al", 1.432, 2.132, 12.298], ["Al", 1.432, 6.371, 12.298], ["Al", 1.432, 10.385, 12.298], ["Ni", 0.0, 4.262, 12.298], ["Ni", 0.0, 8.391, 12.298], ["Ni", 0.0, 0.258, 13.462], ["Al", 1.432, 12.628, 13.723], ["Ni", 0.0, 10.594, 14.208], ["Al", 1.432, 8.565, 14.3], ["Ni", 0.0, 6.537, 14.349], ["Al", 1.432, 4.514, 14.405], ["Ni", 0.0, 2.551, 14.611], ["Al", 1.432, 0.612, 15.333], ["Ni", 0.0, 12.935, 15.701], ["Al", 1.432, 10.913, 16.084], ["Ni", 0.0, 8.874, 16.291], ["Al", 1.432, 6.827, 16.395], ["Ni", 0.0, 4.815, 16.48], ["Al", 1.432, 2.86, 16.807], ["Ni", 0.0, 0.879, 17.338], ["Al", 1.432, 13.208, 17.681], ["Ni", 0.0, 11.199, 18.019], ["Al", 1.432, 9.166, 18.257], ["Ni", 0.0, 7.155, 18.417], ["Al", 1.432, 5.127, 18.591], ["Ni", 0.0, 3.142, 18.874], ["Al", 1.432, 1.168, 19.316], ["Ni", 0.0, 13.477, 19.666], ["Al", 1.432, 11.465, 19.974], ["Ni", 0.0, 9.446, 20.24], ["Al", 1.432, 7.424, 20.442], ["Ni", 0.0, 5.422, 20.631], ["Al", 1.432, 3.439, 20.947], ["Ni", 0.0, 1.443, 21.319], ["Al", 1.432, 13.762, 21.642], ["Ni", 0.0, 11.75, 21.939], ["Al", 1.432, 9.73, 22.215], ["Ni", 0.0, 7.716, 22.458], ["Al", 1.432, 5.71, 22.699], ["Ni", 0.0, 3.719, 22.991], ["Al", 1.432, 1.732, 23.315], ["Ni", 0.0, 14.043, 23.627], ["Al", 1.432, 12.031, 23.914], ["Ni", 0.0, 10.02, 24.202], ["Al", 1.432, 8.008, 24.46]], "upper_crystal": {"fills_the_heights_above_A": 24.604, "vectors_A": [[-2.8638, 0.0, 0.0], [0.0, -14.3188, 0.0], [0.0, -4.0093, 0.5728]], "atoms_A": [["Ni", 0.0, 7.159, 18.447], ["Al", -1.432, 7.446, 20.452]]}}, "notes_on_the_results": {"doubts": ["The bicrystal in which it was searched was distorted even in its grains' middles, so thicker grains may have another form."]}, "run_times": ["r²SCAN relaxation between two leads, in our DFT code (133 atoms): 19 s on one H200.", "r²SCAN transmission in our DFT code (189 atoms): 183 s on one H200.", "PBEsol transmission in our DFT code (189 atoms): 177 s on one H200.", "LAK transmission in our DFT code (189 atoms): 244 s on one H200."]}